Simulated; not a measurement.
{"formula": "HfRu", "space_group": "Pm-3m", "property": "relaxed structure and ground state", "method": {"name": "r²SCANh", "program": "dft", "in_general": "The crystal is relaxed with density functional theory in a plane-wave PAW code, using r²SCANh, a hybrid of r²SCAN with a tenth of exact exchange, with spin. DFT starts from a learned potential's guess (PET-MAD or PET-OMat) where that lies near the starting structure, and from the starting structure too where the guess goes far. A few collinear magnetic orders are tried wherever a moment survives, and the relaxation keeps the starting symmetry unless such an order lowers it. All this is at 0 K, for perfectly ordered crystals, without zero-point energy, spin–orbit coupling, a Hubbard U or long-range dispersion forces. Here r²SCAN relaxes each crystal first and searches its magnetic orders. r²SCANh then relaxes it again on a coarser k-mesh, and its energy is corrected to the usual mesh by the change that r²SCAN shows between the two. That leaves an error of about 2 meV per atom in an insulator, and up to 20 in a metal. Where both functionals give a crystal no moments and a gap of over 0.15 eV, and r²SCAN shows that the coarser mesh displaces its structure, that is corrected in the same way."}, "notes": ["r²SCANh began from r²SCAN's result, and ran on a coarser k-mesh. Its energy is corrected to the usual mesh by the change that r²SCAN shows between the two, which in a metal leaves it uncertain by 5 to 20 meV per atom."], "structure": {"cell": {"a": 3.228}, "sites": [["Hf", "1a", 0, 0, 0], ["Ru", "1b", 0.5, 0.5, 0.5]], "relaxed_in": "r²SCANh", "starting_structure": "a measured one from the Crystallography Open Database", "before_relaxation": {"space_group": "Pm-3m", "cell": {"a": 3.233}, "sites": [["Hf", "1a", 0, 0, 0], ["Ru", "1b", 0.5, 0.5, 0.5]]}}, "values": {"volume_Å3_per_atom": 16.81, "density_g_per_cm3": 13.8, "formation_energy_eV_per_atom": -0.973, "band_gap_eV": 0.0, "magnetic_order": "none"}, "measured": ["Measured at an unlisted temperature: a = 3.233 Å (Moscow university chemistry bulletin 27, 96, 1972; COD 1538250). The relaxed volume is 0.5% smaller."], "notes_on_the_results": {"notes": ["Relaxed HfRu: space group Pm-3m, 2 atoms in the primitive cell, 16.81 Å³ per atom, 13.80 g/cm³", "Neighbours: Hf has 8 Ru at 2.80 Å and 6 Hf at 3.23 Å. Ru has 8 Hf at 2.80 Å and 6 Ru at 3.23 Å.", "Formation energy: −0.973 eV per atom, from hcp Hf (space group P6_3/mmc) and hcp Ru (space group P6_3/mmc).", "Magnetism: no moments. No lower state with moments came from a search in r²SCAN, or from a start with high spins in r²SCANh.", "r²SCAN had relaxed the crystal to 16.86 Å³ per atom.", "Band gap (r²SCANh): none, so it is a metal."]}, "run_times": {"this_calculation": ["r²SCAN single point, 6 runs (2 atoms): from 3 s (1,372 k-points) to 5 s (6,912 k-points) on 4 vCPUs, summing to 27 s.", "r²SCAN relaxation, 2 runs (2 atoms): 7 s (2,916 k-points, 5 steps) and 8 s (6,912 k-points, 4 steps) on 4 vCPUs (AMD EPYC).", "r²SCANh single point, 3 runs (2 atoms, 1,372 k-points): from 22 s to 89 s (spin-polarised) on 16 vCPUs (AMD EPYC), summing to 2.6 min.", "r²SCANh relaxation (2 atoms, 1,372 k-points, 4 steps): 2.2 min on 16 vCPUs (Intel Xeon).", "Together these used 80 vCPU-minutes."]}}